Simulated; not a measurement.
{"formula": "CsPuRuO6", "space_group": "P-1", "property": "magnetic ground state among collinear orders", "method": {"name": "r²SCAN", "program": "dft", "known_error": "On compounds of Ce, Yb and the actinides in our tests, it told rightly whether a magnet has a net moment or is an antiferromagnet in 29 of 41, and gave moments to 30 of 43 that have no magnetic order."}, "notes": ["The moments are spins alone, and a site's is that within a sphere whose radius is about 0.4 of its atom's shortest bond. That holds only a third to three quarters of a 4d or 5d ion's spin.", "A label such as Pu2 counts that element's sites, in the structure's order.", "The values with spin–orbit coupling rest on a further run, with no atom moved and the spins started along c. All the others leave it out. A small change in an actinide's spin doesn't show that the coupling matters little.", "The crystal's structure is within 0.1 Å of space group C2/m.", "A partly filled 5f shell has several states in r²SCAN, and a calculation can end in one that is up to 0.1 eV per atom above the lowest, with another gap and another ranking of the magnetic orders. An order of the 5f electrons can distort a crystal far more here than it really does: in our tests it strained a cubic one by 3.5%.", "The moments on plutonium are the spins alone, without the orbital moment, which opposes the spin and is usually as large or larger. The real moments on plutonium, and their order, may be quite different, or they may vanish.", "The fillings of the 5f orbitals in these states weren't compared, so some of the difference between them may not be a coupling of the spins.", "r²SCAN puts the filled 5f levels of plutonium too high and the empty ones too low, so the real gap may be much wider than r²SCAN's, as it was by 1.5 to 2 eV in our tests of three dioxides.", "The ground state's two gaps alone don't show whether spin–orbit coupling has inverted the bands.", "The magnetic orders were compared without spin–orbit coupling, which is strong on Ru, and can change which is lowest."], "caution": "Some of these results are doubtful; see the notes after them.", "values": {"magnetic_order": "ferrimagnetic", "net_moment_μB_per_formula_unit": 0.0, "site_moments_μB": {"Pu2": 2.0, "Pu1": -1.9, "Ru1": 1.14, "Ru2": -1.21, "O1": 0.09, "O2": -0.08, "O6": -0.09, "O5": -0.11, "O3": 0.19}, "with_spin_orbit": {"sizes_of_spin_moments_μB": {"Pu": {"from": 1.7, "to": 1.81}, "Ru": 1.17, "O": {"from": 0.0, "to": 0.17}}}, "without_it_on_the_same_k_points": {"sizes_of_spin_moments_μB": {"Pu": {"from": 1.9, "to": 2.0}, "Ru": 1.18, "O": {"from": 0.0, "to": 0.19}}}}, "structure": {"cell": {"a": 7.229, "b": 7.434, "c": 7.506, "alpha": 62.65, "beta": 61.34, "gamma": 60.96}, "sites": [["Cs", "2i", 0.391, 0.3523, 0.8651], ["Pu", "1a", 0, 0, 0], ["Pu", "1g", 0, 0.5, 0.5], ["Ru", "1b", 0, 0, 0.5], ["Ru", "1f", 0.5, 0, 0.5], ["O", "2i", 0.0736, 0.6932, 0.1521], ["O", "2i", 0.077, 0.6893, 0.5515], ["O", "2i", 0.0811, 0.0505, 0.2011], ["O", "2i", 0.2968, 0.9502, 0.4553], ["O", "2i", 0.3179, 0.3108, 0.4488], ["O", "2i", 0.3374, 0.9439, 0.7981]], "relaxed_in": "r²SCAN", "starting_structure": "a calculated one from the Alexandria database"}, "ground_state": {"method": "r²SCAN", "program": "dft", "energy_above_hull_meV_per_atom": 36}, "notes_on_the_results": {"notes": ["By their coarse meshes of k-points, the list's energies can be several meV off.", "The crystal's relaxation began in space group Imma with 18 atoms in the primitive cell, and didn't keep that symmetry.", "Spins are opposed in all of the Ru1–Ru2 pairs at 3.61 Å and in none of the Pu2–Ru1 pairs at 3.72 Å. The pairs that O bridges at over 140° are Ru–O–Ru at 3.61 Å (149°), all opposed.", "This is the lowest state found from 19 collinear starts. The list's distances and energies, per Pu or Ru atom, are from rougher runs with fewer k-points, on one structure from earlier in the search, far from the final one. With the two compared states relaxed and with the full k-points, this state lies 103 meV per Pu or Ru atom below the state whose large Pu spins are parallel. The order that is lowest in the list has no final run to set against this one, so the pattern of the opposed spins is in doubt. The list leaves out further states, from +7.3 up."]}}